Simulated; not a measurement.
{"formula": "Zr2TiPd", "space_group": "P4/mmm", "property": "Bader charges", "method": {"name": "r²SCAN, with Bader's analysis of the density", "program": "our DFT code", "known_error": "In our tests on over 100 crystals, our DFT code's and VASP's mean charges of an element differed by 0.01 e in the median, and by about 0.3 e at most, in perchlorates, where our DFT code's match a calculation with all the electrons."}, "notes": ["A Bader charge is not an oxidation state: in a salt it's usually smaller, and in an alloy it also counts how the atoms share the space.", "Our own script averages the atoms' charges, and gives any maximum of the density on a bond between two like atoms of a non-metal or metalloid to those atoms.", "Electrons between the atoms, as in an electride, count as an atom's unless the density has a maximum there."], "caution": "The crystal's structure or ground state is in some doubt; see the notes after the results.", "values": {"mean_charges_e": {"Zr": 0.69, "Ti": 0.23, "Pd": -1.61}, "mean_basin_volumes_Å3": {"Zr": 18.6, "Ti": 16.3, "Pd": 23.8}}, "structure": {"cell": {"a": 3.363, "c": 6.844}, "sites": [["Zr", "2g", 0, 0, 0.2555], ["Ti", "1c", 0.5, 0.5, 0], ["Pd", "1d", 0.5, 0.5, 0.5]], "relaxed_in": "r²SCAN", "starting_structure": "a calculated one from the Alexandria database"}, "ground_state": {"method": "r²SCAN", "program": "our DFT code", "energy_above_hull_meV_per_atom": 27, "magnetic_order": "antiferromagnetic"}, "notes_on_the_results": {"notes": ["The remaining notes are on the crystal's structure and ground state.", "Only some starts reach its moments, and DFT often gives such a metal moments that the real one lacks, so this one's may not be real."]}, "run_times": {"this_property": ["Our DFT code, r²SCAN single point with Bader charges (8 atoms, 576 k-points, spin-polarised): 50 s on 4 vCPUs (AMD EPYC)."]}}